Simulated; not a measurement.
{"formula": "K3NS2O6·H2O", "space_group": "P-1", "property": "band gap under pressure", "method": {"name": "r²SCAN, from cells of slightly less and more volume with the shape and atoms relaxed, at 0 K", "program": "dft", "known_error": "In our tests of r²SCAN on nine mostly stiff crystals without moments, the gap's dE/d ln V was on average 1.0 eV from the measured one and its dE/dP 7 meV per GPa, though a soft crystal's error per GPa can be many times that."}, "notes": ["The remaining notes are on the crystal's structure and ground state.", "The gap in r²SCAN is typically 20 to 30% too narrow, by our tests."], "structure": {"cell": {"a": 6.727, "b": 7.881, "c": 8.194, "alpha": 98.49, "beta": 91.01, "gamma": 103.4}, "sites": [["K", "2i", 0.1692, 0.169, 0.4255], ["K", "2i", 0.1839, 0.5537, 0.7601], ["K", "2i", 0.2965, 0.1516, 0.9342], ["N", "2i", 0.2525, 0.6229, 0.1243], ["H", "2i", 0.2719, 0.7962, 0.5253], ["H", "2i", 0.4048, 0.9503, 0.6507], ["S", "2i", 0.1842, 0.8066, 0.1475], ["S", "2i", 0.3547, 0.5611, 0.2777], ["O", "2i", 0.0239, 0.808, 0.2686], ["O", "2i", 0.103, 0.8163, 0.9823], ["O", "2i", 0.2162, 0.5541, 0.4167], ["O", "2i", 0.2652, 0.897, 0.6075], ["O", "2i", 0.3609, 0.9587, 0.1999], ["O", "2i", 0.3805, 0.3838, 0.2141], ["O", "2i", 0.4458, 0.317, 0.6698]], "relaxed_in": "r²SCAN", "starting_structure": "a measured one from the Crystallography Open Database"}, "values": {"gap_slope_with_pressure_meV_per_GPa": 190, "gap_slope_with_log_volume_eV": -4.98, "least_direct_gap_slope_with_log_volume_eV": -5.32, "hydrostatic_bulk_modulus_GPa": 26.2}, "ground_state": {"method": "r²SCAN", "program": "dft", "energy_above_hull_meV_per_atom": 92, "band_gap_eV": 5.51, "magnetic_order": "none"}, "notes_on_the_results": {"notes": ["With 2% less and more volume (steps of 0.02 in ln V), and the shape and atoms relaxed, the pressure changes by +0.55 and −0.50 GPa, which is a bulk modulus of 26.2 GPa. Each 1% of volume changes a by 0.23%, b by 0.27% and c by 0.55%, and the angles too.", "The r²SCAN gap changes by +101 meV when squeezed and by −99 meV when stretched, so dE/d ln V is −4.98 eV and dE/dP is 190.0 meV per GPa.", "The least direct gap changes by +108 meV when squeezed and by −105 meV when stretched, so its dE/d ln V is −5.32 eV and its dE/dP is 203.0 meV per GPa."]}, "run_times": {"this_property": ["r²SCAN relaxation in a fixed cell, 11 runs (30 atoms, 96 k-points): from 19 s (2 steps) to 67 s (9 steps) on 16 vCPUs (AMD EPYC), summing to 9.1 min.", "r²SCAN single point with band energies, 3 runs (30 atoms, 24 k-points): from 10 s (bands at 48 k-points) to 18 s (bands at 76 k-points) on 16 vCPUs (AMD EPYC), summing to 43 s.", "Together these used 2.6 vCPU-hours."]}}